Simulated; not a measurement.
{"formula": "La3Pd2ZnIn3", "space_group": "P-62m", "property": "optical response and colour of a metal", "method": {"name": "r²SCAN", "program": "dft", "known_error": "In our tests on 21 metals, its reflectance near 633 nm missed the measured one by 4 percentage points in the median, but by 19 to 28 in copper, TiN and AuAl₂, and in an earlier test by 38 in VN."}, "notes": ["The spectrum is that of independent particles, without local fields or spin–orbit coupling. The free electrons' damping isn't calculated, but taken as 0.1 eV. The transitions between bands are smeared by 0.1 eV, and their lifetimes, which would smooth peaks and dips, are left out.", "A reflectance is a flat surface's at normal incidence, and the colour is that of its mirror reflection in daylight. They and ε are means over polarisations. The film is free-standing and has that mean ε, and the sunlight is AM1.5G. The sphere is far smaller than the wavelength, and a value for a range is a mean over photon energy.", "r²SCAN misplaces the f levels of La, so the transitions from or to them are unreliable.", "The lowest plasmon is taken as the first energy at which ε₁ rises through zero with an ε₂ under 2, or under 5 if that zero is sharp. The strongest peak of energy loss can lie far higher. Over 8 eV ε₁ often grazes zero, so the plasmon can be many eV wide, and another zero could have counted. Its energy hasn't been tested against measurement."], "values": {"unscreened_plasma_energy_of_free_electrons_eV": 2.76, "least_unscreened_plasma_energy_over_polarisations_eV": 2.18, "polarisation_of_plasmon_and_onset": "along c", "lowest_plasmon_eV": 11.95, "interband_onset_eV": null, "reflectance_percent": {"450 nm": 49, "550 nm": 57, "633 nm": 58, "650 nm": 59}, "permittivity_at_633_nm": {"ε1": -4.2, "ε2": 21}, "interband_ε2": {"0.5 eV": 39, "0.75 eV": 45, "1 eV": 42, "1.25 eV": 38, "1.5 eV": 31, "2 eV": 20, "3 eV": 12, "5 eV": 7.4}, "plasmonic_quality_−ε1/ε2_at_633_nm": 0.2, "colour_CIELAB": {"L*": 80, "a*": -1, "b*": 6, "C*": 6}, "sunlight_absorbed_by_an_opaque_piece_percent": 42, "daylight_through_a_10_nm_film_percent": 24, "width_of_hyperbolic_range_eV": 0.0, "absorption_of_a_small_sphere_in_water_um2_per_um3": {"400 to 700 nm": 17, "700 to 1350 nm": 4.3}, "mean_interband_ε2_from_800_to_2500_nm": 40}, "structure": {"cell": {"a": 7.754, "c": 4.208}, "sites": [["La", "3f", 0.4183, 0, 0], ["Pd", "2d", "1/3", "2/3", 0.5], ["Zn", "1a", 0, 0, 0], ["In", "3g", 0.7562, 0, 0.5]], "relaxed_in": "r²SCAN", "starting_structure": "a guess, made by putting other elements into another crystal's structure, and relaxing or resizing it with learned potentials"}, "ground_state": {"method": "r²SCAN", "program": "dft", "energy_above_hull_meV_per_atom": 4, "magnetic_order": "none"}, "notes_on_the_results": {"notes": ["The free electrons' plasma energy is 2.76 eV (2.2 across c and 3.6 along c). The plasmon is given for light polarised along c, where the crystal conducts best. That polarisation's ε₁ first rises through zero at 0.56 eV, but with an ε₂ of 19 that is too damped to count as a plasmon. The lowest zero that is sharp, or has little loss, is the plasmon at 11.95 eV.", "For light polarised along c, the ε₂ of the transitions between bands is already over 1 at 0.3 eV, the lowest energy that is looked at, so no onset is given. A clear window, in which it stays under 1 just above the plasmon, is looked for only where the plasmon lies under 5 eV.", "At 633 nm, depending on the polarisation, it reflects 60% across c and 55% along c, a contrast of 4 points by the unrounded values.", "The absorption of a small sphere of it in water has no strong, clear peak between 0.5 and 5 eV, but rises to 71 μm² per μm³ by 5 eV. The sphere's plasmon needs ε₁ near −3.5 and a small ε₂.", "From 2.59 eV to 3.27 eV, ε₁ is negative for one polarisation and positive for another, and that is the widest of several such stretches. But to count as hyperbolic it has to be larger in size than ε₂ in both, and no such range is 0.05 eV wide. Within that stretch it comes nearest at 2.76 eV, where ε is −2.9 + 13i across c and 2.0 + 12i along c."]}, "run_times": {"this_property": ["r²SCAN single point with independent-particle optics (9 atoms, 360 k-points, 169 bands, k·p interpolation between the k-points): 2.4 min on 4 vCPUs (AMD EPYC)."]}}